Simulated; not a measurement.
{"formula": "Nb5Mo4Au", "space_group": "P4/mmm", "property": "Mössbauer parameters", "of": {"nucleus": "197Au"}, "method": {"name": "r²SCAN", "program": "dft", "known_error": "Those of linear gold(I) were 11 to 38% too small, and those of square-planar gold(III) up to 1.9 mm/s off, most of all where the measured one is near zero."}, "notes": ["Spin–orbit coupling is left out, which can move the gradients at and beside Au. In our tests it moved some heavy elements' by next to nothing, and Bi's in Bi₂Se₃ by over half.", "The line was fitted to shifts from −1.47 to +2.45 mm/s, so one outside that range may be further off."], "values": {"sites": {"Au": {"isomer_shift_mm_per_s": null, "quadrupole_splitting_mm_per_s": -1.37, "Vzz_1e21_V_per_m2": -12.9, "asymmetry": 0, "Vzz_axis": "along c (towards a neighbouring Mo)"}}}, "structure": {"cell": {"a": 3.25, "c": 16.053}, "sites": [["Nb", "1a", 0, 0, 0], ["Nb", "2g", 0, 0, 0.1987], ["Nb", "2g", 0, 0, 0.3918], ["Mo", "2h", 0.5, 0.5, 0.0994], ["Mo", "2h", 0.5, 0.5, 0.3002], ["Au", "1d", 0.5, 0.5, 0.5]], "relaxed_in": "r²SCAN", "starting_structure": "a calculated one from the Alexandria database"}, "ground_state": {"method": "r²SCAN", "program": "dft", "energy_above_hull_meV_per_atom": 50, "magnetic_order": "none"}, "notes_on_the_results": {"notes": ["The parameters are for atoms at rest. Velocities are for the γ ray of 77.3 keV. The splitting has the sign of eQVzz, for the ground level's tabulated quadrupole moment Q of +547 mb (Stone, IAEA, INDC(NDS)-0833, 2021).", "At Au the isomer shift comes out as +5.05 mm/s.", "By Löwdin's projections in the DFT code, Au's d orbitals hold 9.51 electrons, and dxy + dx²−y² − (dxz + dyz)/2 − dz² is +0.04, with z along the axis of Vzz. These counts move charge from anions to cations, so they compare only between sites with like neighbours, and to about 0.03 electron. A positive imbalance makes Vzz more positive, but uneven p orbitals, which aren't counted, often outweigh it.", "The isomer shift is against a source in Pt, from the density at the nucleus by a straight line that is fitted to the measured shifts of 12 sites. It misses those by nearly a fifth of their range, so the shift isn't given as a value."]}, "run_times": {"this_property": ["r²SCAN single point with electric field gradients (10 atoms, 2,352 k-points): 2.2 min on 4 vCPUs (Intel Xeon).", "r²SCAN single point with electric field gradients on a coarser k-mesh as a check (10 atoms, 1,176 k-points): 82 s on 4 vCPUs (Intel Xeon).", "r²SCAN single point (10 atoms, 484 k-points): 22 s on 4 vCPUs (AMD EPYC).", "Together these used 16 vCPU-minutes."]}}